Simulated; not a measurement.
{"formula": "CuPN2", "space_group": "I-42d", "property": "surface energy and band edges", "of": {"face": "(1 0 1)", "terminations": ["Cu, with N at 0.48 Å beneath it as cut", "N, with P at 0.16 Å beneath it as cut"]}, "method": {"name": "r²SCAN on a slab", "program": "dft"}, "notes": ["The cut breaks 15.1 Cu–N (2.09 Å) and 5.0 P–N (1.65 Å) bonds per nm², for the two new faces together.", "The slab's two sides differ, so its energy and stress are their means, and any pair of numbers is in the order of the terminations.", "The slab is bare and stoichiometric. A learned potential (PET-OMat) chose its cut.", "The remaining notes are on the crystal's structure and ground state.", "The gap in r²SCAN is typically 20 to 30% too narrow, by our tests."], "caution": "Some of these results are doubtful; see the notes after them.", "values": {"mean_surface_energy_J_per_m2": null, "ionisation_energy_eV": null, "electron_affinity_eV": null}, "structure": {"cell": {"a": 4.461, "c": 7.692}, "sites": [["Cu", "4a", 0, 0, 0], ["P", "4b", 0, 0, 0.5], ["N", "8d", 0.3341, 0.25, 0.125]], "relaxed_in": "r²SCAN", "starting_structure": "a calculated one from the Materials Project", "slab": {"atoms": 40, "thickness_A": 19.3, "surface_cell": {"a": 4.46, "b": 4.97, "gamma": 116.6}}}, "ground_state": {"method": "r²SCAN", "program": "dft", "energy_above_hull_meV_per_atom": 16, "magnetic_order": "none"}, "notes_on_the_results": {"notes": ["As cut, the slab has an electric field inside, from a polar cut or from charge that passes between its sides, and it wasn't relaxed. Another termination of this face needn't have one. Such a field tilts a slab's levels, and makes its energy depend on its thickness. So its figures are unreliable, and none is given as a value."], "on_the_method": {"known_error": "None applies, since it gives no value."}}, "run_times": {"this_property": ["The learned potential PET-OMat, first guess at the structure, which DFT may not use (8 atoms): 11 s on 4 vCPUs (Intel Xeon).", "The learned potential PET-OMat, screening and relaxations of candidate slabs, 4 runs (at most 128 atoms): from 45 s (1 face) to 9.3 min (13 faces) on 16 vCPUs, summing to 15 min.", "r²SCAN single point, 15 runs: from 28 s (48 atoms, 15 k-points, cell with vacuum) to 11 min (80 atoms, 77 k-points, cell with vacuum) on 16 vCPUs (AMD EPYC), summing to 46 min.", "r²SCAN single point, 8 runs: from 7 s (8 atoms, 200 k-points) to 2.7 min (8 atoms, 2,431 k-points) on 4 vCPUs, summing to 8.1 min.", "r²SCAN relaxation in a fixed cell, 8 runs (cell with vacuum): from 1.8 min (32 atoms, 16 k-points, 6 steps) to 45 min (96 atoms, 36 k-points, 8 steps) on 16 vCPUs, summing to 2.0 h.", "HSE06 single point with band energies (8 atoms, 5×5×5 k-mesh, bands at 2 k-points): 40 s on 16 vCPUs (Intel Xeon).", "r²SCAN single point with band energies (8 atoms, 5×5×5 k-mesh, bands at 1 k-point): 2 s on 4 vCPUs (AMD EPYC).", "r²SCAN single point with band energies, 2 runs (cell with vacuum): 2.1 min (48 atoms, 25 k-points, bands at 38 k-points) and 11 min (96 atoms, 65 k-points, bands at 21 k-points) on 16 vCPUs (AMD EPYC).", "HSE06 single point, 3 runs (cell with vacuum): from 1.7 min (32 atoms, 9 k-points) to 3.6 h (64 atoms, 10 k-points) on 16 vCPUs (AMD EPYC), summing to 4.4 h.", "Together these used 122 vCPU-hours.", "These runs were for 5 cuts of its faces together."]}}